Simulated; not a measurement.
{"formula": "CaZnCoF6", "space_group": "P-31c", "property": "band gap", "method": {"name": "HSE06, without phonons or spin–orbit coupling", "program": "dft", "known_error": "In our tests on 44 magnetic insulators of 3d metals, HSE06 missed the measured gap, mostly an edge of absorption, by 0.7 eV on average, and was usually too wide."}, "notes": ["The least direct gap is taken within one spin.", "Excitations within a partly filled d shell can absorb light far below this gap.", "The remaining notes are on the crystal's structure and ground state.", "r²SCAN+U can choose the wrong magnetic order, or give one to a crystal that really has none."], "caution": "The crystal's structure or ground state is in some doubt; see the notes after the results.", "structure": {"cell": {"a": 5.285, "c": 9.688}, "sites": [["Ca", "2b", 0, 0, 0], ["Zn", "2c", "1/3", "2/3", 0.25], ["Co", "2d", "2/3", "1/3", 0.25], ["F", "12i", -0.0019, 0.3484, 0.6376]], "relaxed_in": "r²SCAN+U (U = 2.3 eV on Co)", "starting_structure": "a calculated one from the Alexandria database"}, "values": {"band_gap_eV": 5.15, "gap_type": "indirect, but nearly direct", "valence_top_at": "M", "conduction_bottom_at": "Γ", "least_direct_gap_eV": 5.16, "least_direct_gap_at": "Γ", "sizes_of_the_largest_moments_within_atomic_spheres_μB": {"Co": 2.66}}, "ground_state": {"method": "r²SCAN+U", "program": "dft", "energy_above_hull_meV_per_atom": 22, "band_gap_eV": 4.05, "magnetic_order": "ferromagnetic", "kind_of_order_is_decided_in_this_method": false}, "notes_on_the_results": {"notes": ["Both edges belong to the minority spin.", "The remaining notes are on the crystal's structure and ground state.", "The magnetic order is undecided, since the lowest states are too close to rank with confidence."]}, "run_times": {"this_property": ["HSE06 single point (18 atoms, 32 k-points, spin-polarised): 28 s on 16 vCPUs (AMD EPYC)."]}}